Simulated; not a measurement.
{"formula": "ZnO", "crystal": "ZnO", "space_group": "P6_3mc", "property": "how much a point defect lowers the lattice thermal conductivity", "of": {"defect": "a vacancy on O's site", "site": "2b (0.3333, 0.6667, 0.3793)", "charge": 0, "unpaired_electrons": 0, "masses_amu": {"O": 16.0}, "1e20_per_cm3_as_percent_of_the_atoms": 0.12}, "series": ["Defects on O's site in ZnO, at a charge of 0, as scatterers of heat", "A vacancy on O's site in ZnO, at each charge, as a scatterer of heat", "A vacancy on O's site in different crystals, at a charge of 0, as a scatterer of heat"], "method": {"programs": "VASP 6.6.1 for the forces, phono3py 4.13 for three-phonon scattering and the Boltzmann equation, FourPhonon 1.3 for four-phonon scattering, and our own scripts for the sum over the three lowest branches, isotope scattering (by Tamura's formula), relaxations, force constants and T-matrix", "steps": ["The defect was relaxed in r²SCAN from only 3 starting structures, which ended within 0.01 eV of each other, and the lowest was kept, so a lower structure may have been missed. Its charge and spin were chosen to give a closed shell, and we haven't checked that this charge is the stable one at any Fermi level.", "It was relaxed in r²SCAN in supercells of 72 and 192 sites, and from r²SCAN's structure in HSE06 and in PBEsol in 72, each at that method's own lattice constants. Since one k-point can distort a defect in the small supercell, r²SCAN relaxed it there with 3 symmetric ones, and the force that one alone then leaves was taken out of the other two methods' relaxations. Its distances and stretching constants are given for the large supercell in r²SCAN, and for the small one in the other two.", "In each of those, force constants were calculated for the first neighbours of the vacant site, and for any far-moved or spin-bearing atoms and their neighbours, by moves of ±0.02 Å, with symmetry used for equivalent atoms. In r²SCAN's small supercell that was done for the nearest 17 atoms, out to about the second neighbours, and every method takes the outer ones' part from there. HSE06 and PBEsol take the change from the small supercell to the large one from r²SCAN. Further out, to about 9 Å, the change in the force constants comes from the defect's strain and the pure crystal's third-order constants.", "Each phonon's rate of scattering is the T-matrix's, which holds to all orders for one defect in an endless crystal (after Mingo and others, 2010). It's averaged over the defect's orientations, multiplied by the concentration, and added to the phonon's other rates. A rate that is given for a frequency is a weighted mean over the phonons within about 12% of it, each scaled to it as the fourth power (or within about 20% and as the square, for the pure crystal's). So near a sharp resonance it can be far from the rate at that very frequency. Mass and bonds interfere, so their separate parts don't add up to the whole. A resonance here is a frequency at which one scattering channel's phase shift rises through an odd multiple of π/2, where that channel scatters as strongly as it can. It may be sharp or very broad, and is counted only if the shift goes on by at least 0.1π before it falls back. The shifts are found with the crystal's spectrum smoothed over about 0.2% of its highest frequency, so a resonance that needs a sharper feature of that spectrum, such as a flat band's edge, isn't counted. In 200 tests on coarser grids of frequencies and wavevectors, 96% gave the same result within 3%. In the others the lowest resonance moved by up to 60%, or was found on only one grid.", "The pure crystal was relaxed in each method, at 0 K and with no thermal expansion. HSE06's was relaxed in r²SCAN with the hybrid's change in the forces and stress added, as found in a supercell of 72 atoms.", "Its harmonic force constants come from moving each atom by ±0.02 Å, in r²SCAN in a supercell of 192 atoms. HSE06's and PBEsol's are those, plus the method's own difference from r²SCAN in 72 atoms. Each supercell has one k-point, away from Γ, and a cutoff of 420 eV. The dipoles' long-range part has VASP's Born charges in PBEsol, and the electronic permittivity in r²SCAN from our DFT code. It's multiplied by 1.09 in HSE06 and 0.88 in PBEsol, as fitted to their distant force constants.", "Its third- and fourth-order constants were fitted to the forces in small, randomly shaken supercells, in r²SCAN and in PBEsol. HSE06 has no fit of its own. It takes r²SCAN's, with the third order multiplied by 0.94, the ratio of the two methods' cubic forces in one shaken supercell.", "The conductivity is the lattice's alone, with three-phonon, four-phonon and natural isotope scattering, and is a mean over directions unless one is named. Relaxation times were summed over a mesh of 10,625 wavevectors, except in the three lowest branches, which our own script summed over 6,000 distinct ones that crowd towards Γ. There the three- and four-phonon rates are interpolated, with the three-phonon ones near Γ calculated on meshes two and four times as fine. For longer waves than were calculated, both are taken to fall as the square of the frequency. What the full solution of the Boltzmann equation adds to the relaxation times' result was taken from a mesh of 2,025 wavevectors, and the tunnelling between branches was added."], "known_error": "This method missed our pass mark against measurements at 300 K. For 11 impurities that give few free carriers, r²SCAN's added thermal resistivity is typically off by a factor of 1.6, either way, where the mark was 1.5. The worst three are off by 2.5 to 3, and the conductivity itself typically by 22%. Of 21 pairs of their samples that differ clearly, 15 are in the right order. A twelfth impurity gave no result. No oxide is in that check. The change in the force constants is cut off beyond the nearest atoms, in every method alike. Against r²SCAN's own forces for a frozen sound wave, on ten dopants, that put the bonds' part of the scattering off by about 10% in the middle of the acoustic band, and by a typical factor of 1.5 (2.7 at worst) at the lowest frequencies tested, either way. Against published calculations of 12 defects, r²SCAN's added resistivity is within 40% for nine. For three shallow dopants it's about two to four times smaller than theirs, which we haven't explained."}, "results": {"r²SCAN": {"mean_conductivity_at_300_K_W_per_m_K": {"pure": 45.6, "1e17 per cm³": 45.6, "1e18 per cm³": 45.3, "1e19 per cm³": 42.8, "1e20 per cm³": 31.0, "1e21 per cm³": 13.5}, "defects_per_cm3_that_lower_it_by": {"a tenth": 1.8e+19, "half": 2.8e+20}, "with_1e20_defects_per_cm3": {"fall_at_300_K_percent": 32, "added_thermal_resistivity_at_300_K_m_K_per_kW": 10, "other_conductivities_W_per_m_K": {"across c, at 300 K": {"pure": 44.1, "with_defects": 29.9}, "along c, at 300 K": {"pure": 48.6, "with_defects": 33.1}, "at 200 K": {"pure": 77.9, "with_defects": 45.7}, "at 400 K": {"pure": 31.5, "with_defects": 23.4}, "at 600 K": {"pure": 18.9, "with_defects": 15.4}, "with boundaries that limit free paths to 20 nm, at 300 K": {"pure": 11.0, "with_defects": 9.09}, "with boundaries that limit free paths to 100 nm, at 300 K": {"pure": 22.2, "with_defects": 15.9}, "with boundaries that limit free paths to 1000 nm, at 300 K": {"pure": 36.3, "with_defects": 24.3}}, "below_which_half_of_the_heat_is_carried_by_relaxation_times_at_300_K": {"frequency_THz": {"pure": 2.4}, "free_path_nm": {"pure": 98}}, "mean_scattering_rates_of_phonons_at_300_K_per_ns": {"1.5 THz": {"by_the_defects": 1.8, "in_the_pure_crystal": 14}, "2 THz": {"by_the_defects": 8.5, "in_the_pure_crystal": 22}, "3 THz": {"by_the_defects": 51, "in_the_pure_crystal": 72}, "4 THz": {"by_the_defects": 52, "in_the_pure_crystal": 120}}}, "lowest_resonance": {"frequency_THz": 2.7}, "the_neighbours_of_the_empty_site": [{"to": "1 Zn", "distance_Å": 1.72}, {"to": "3 Zn", "distance_Å": 1.75}], "O's_neighbours_in_the_pure_crystal": [{"to": "3 Zn", "distance_Å": 1.97, "stretching_constant_eV_per_Å2": 6.0}, {"to": "1 Zn", "distance_Å": 1.98, "stretching_constant_eV_per_Å2": 5.6}]}, "HSE06": {"mean_conductivity_at_300_K_W_per_m_K": {"pure": 51.5, "1e17 per cm³": 51.5, "1e18 per cm³": 51.1, "1e19 per cm³": 48.0, "1e20 per cm³": 34.4, "1e21 per cm³": 15.5}, "defects_per_cm3_that_lower_it_by": {"a tenth": 1.6e+19, "half": 2.7e+20}, "with_1e20_defects_per_cm3": {"fall_at_300_K_percent": 33, "added_thermal_resistivity_at_300_K_m_K_per_kW": 9.7, "other_conductivities_W_per_m_K": {"across c, at 300 K": {"pure": 50.4, "with_defects": 33.9}, "along c, at 300 K": {"pure": 53.7, "with_defects": 35.4}, "at 200 K": {"pure": 88.8, "with_defects": 51.1}, "at 400 K": {"pure": 35.4, "with_defects": 25.8}, "at 600 K": {"pure": 21.1, "with_defects": 17.0}, "with boundaries that limit free paths to 20 nm, at 300 K": {"pure": 11.0, "with_defects": 9.03}, "with boundaries that limit free paths to 100 nm, at 300 K": {"pure": 22.6, "with_defects": 15.8}, "with boundaries that limit free paths to 1000 nm, at 300 K": {"pure": 39.1, "with_defects": 25.4}}, "below_which_half_of_the_heat_is_carried_by_relaxation_times_at_300_K": {"frequency_THz": {"pure": 2.3}, "free_path_nm": {"pure": 140}}, "mean_scattering_rates_of_phonons_at_300_K_per_ns": {"1.5 THz": {"by_the_defects": 1.6, "in_the_pure_crystal": 11}, "2 THz": {"by_the_defects": 9.7, "in_the_pure_crystal": 18}, "3 THz": {"by_the_defects": 48, "in_the_pure_crystal": 66}, "4 THz": {"by_the_defects": 53, "in_the_pure_crystal": 130}}}, "lowest_resonance": {"frequency_THz": 2.6}, "the_neighbours_of_the_empty_site": [{"to": "1 Zn", "distance_Å": 1.79}, {"to": "3 Zn", "distance_Å": 1.82}], "O's_neighbours_in_the_pure_crystal": [{"to": "3 Zn", "distance_Å": 1.98, "stretching_constant_eV_per_Å2": 5.6}, {"to": "1 Zn", "distance_Å": 1.99, "stretching_constant_eV_per_Å2": 5.2}]}, "PBEsol": {"mean_conductivity_at_300_K_W_per_m_K": {"pure": 44.0, "1e17 per cm³": 43.9, "1e18 per cm³": 43.7, "1e19 per cm³": 41.3, "1e20 per cm³": 30.1, "1e21 per cm³": 13.4}, "defects_per_cm3_that_lower_it_by": {"a tenth": 1.8e+19, "half": 2.9e+20}, "with_1e20_defects_per_cm3": {"fall_at_300_K_percent": 32, "added_thermal_resistivity_at_300_K_m_K_per_kW": 10, "other_conductivities_W_per_m_K": {"across c, at 300 K": {"pure": 42.8, "with_defects": 29.2}, "along c, at 300 K": {"pure": 46.3, "with_defects": 31.8}, "at 200 K": {"pure": 75.2, "with_defects": 44.7}, "at 400 K": {"pure": 30.4, "with_defects": 22.6}, "at 600 K": {"pure": 17.9, "with_defects": 14.7}, "with boundaries that limit free paths to 20 nm, at 300 K": {"pure": 10.4, "with_defects": 8.54}, "with boundaries that limit free paths to 100 nm, at 300 K": {"pure": 20.8, "with_defects": 14.9}, "with boundaries that limit free paths to 1000 nm, at 300 K": {"pure": 34.5, "with_defects": 23.3}}, "below_which_half_of_the_heat_is_carried_by_relaxation_times_at_300_K": {"frequency_THz": {"pure": 2.2}, "free_path_nm": {"pure": 110}}, "mean_scattering_rates_of_phonons_at_300_K_per_ns": {"1.5 THz": {"by_the_defects": 1.7, "in_the_pure_crystal": 13}, "2 THz": {"by_the_defects": 9.4, "in_the_pure_crystal": 22}, "3 THz": {"by_the_defects": 48, "in_the_pure_crystal": 77}, "4 THz": {"by_the_defects": 50, "in_the_pure_crystal": 120}}}, "lowest_resonance": {"frequency_THz": 2.6}, "the_neighbours_of_the_empty_site": [{"to": "1 Zn", "distance_Å": 1.71}, {"to": "3 Zn", "distance_Å": 1.77}], "O's_neighbours_in_the_pure_crystal": [{"to": "4 Zn", "distance_Å": 1.97, "stretching_constant_eV_per_Å2": 5.6}]}}, "agreement": "At 300 K, 1e20 of these defects per cm³ lower the mean conductivity by 32% in r²SCAN, 33% in HSE06 and 32% in PBEsol. So the methods agree closely on the added resistivity, whose largest value is 1.08 times the smallest. The lowest resonance is at 2.7 THz in r²SCAN, 2.6 THz in HSE06 and 2.6 THz in PBEsol.", "structure": {"host": {"cell_in_Å": {"r²SCAN": {"a": 3.241, "c": 5.22}, "HSE06": {"a": 3.255, "c": 5.244}, "PBEsol": {"a": 3.236, "c": 5.225}}, "sites_in_r²SCAN": [["Zn", "2b", 0.3333, 0.6667, -0.0003], ["O", "2b", 0.3333, 0.6667, 0.3793]], "starting_structure": "a measured one from the Crystallography Open Database"}, "nearby_atoms_in_r²SCAN_in_Å_from_the_empty_site_with_x_along_a_and_y_in_the_plane_of_a_and_b": [["Zn", 0.0, 0.0, -1.72], ["Zn", 1.44, -0.83, 0.56], ["Zn", 0.0, 1.66, 0.56], ["Zn", -1.44, -0.83, 0.55], ["O", 1.6, -0.92, 2.55], ["O", 1.57, -0.91, -2.56], ["O", 0.0, 1.84, 2.55], ["O", 0.0, 1.82, -2.56], ["O", -1.6, -0.92, 2.55], ["O", -1.57, -0.91, -2.56], ["O", -1.58, 2.76, 0.01], ["O", 1.6, -2.75, 0.01], ["O", 3.18, -0.01, 0.01], ["O", 1.58, 2.76, 0.01], ["O", -3.18, -0.01, 0.01], ["O", -1.6, -2.75, 0.01], ["Zn", 0.0, 0.0, 3.26]]}, "notes": {"on all the methods": ["These values are for this defect alone, spread at random, with no clusters or precipitates. The higher concentrations may be far more than the crystal can dissolve.", "Spin–orbit coupling is left out.", "In r²SCAN, the added resistivity at 1e20 per cm³ changes by 3.8% without the finest mesh of wavevectors, by relaxation times, and by 4.2% if the second neighbours' own force constants come from the strain alone.", "The pure crystal's own force constants and scattering rates were calculated once beforehand, in 715 core-hours, which the runs below leave out."]}, "run_times": ["r²SCAN relaxation in VASP, 6 runs (71 to 191 atoms): 261 to 2,402 s each on 32 vCPUs (AMD EPYC, Intel Xeon).", "r²SCAN relaxation in VASP (71 atoms): 198 s on 16 vCPUs (AMD EPYC).", "r²SCAN force constants in VASP, 2 runs (71 atoms): 1,804 to 2,757 s each on 16 vCPUs (AMD EPYC).", "the change in the force constants, and the supercell's stability, 8 runs: 1 to 2 s each on 4 vCPUs (AMD EPYC, Intel Xeon).", "r²SCAN force constants in VASP, 2 runs (191 atoms): 3,467 to 3,553 s each on 32 vCPUs (AMD EPYC, Intel Xeon).", "the T-matrix, and the Boltzmann equation in phono3py, 3 runs: 141 to 290 s each on 16 vCPUs (AMD EPYC, Intel Xeon).", "the scattering's phase shifts, for any resonances, 3 runs: 68 to 88 s each on 16 vCPUs (AMD EPYC, Intel Xeon).", "HSE06 relaxation in VASP (71 atoms): 1,053 s on 32 vCPUs (AMD EPYC).", "HSE06 force constants in VASP, 2 runs (71 atoms): 1,516 to 1,651 s each on 32 vCPUs (AMD EPYC).", "PBEsol relaxation in VASP (71 atoms): 142 s on 16 vCPUs (AMD EPYC).", "PBEsol force constants in VASP (71 atoms): 687 s on 16 vCPUs (AMD EPYC)."]}